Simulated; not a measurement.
{"formula": "Ir(SO4)2", "space_group": "C2/m", "property": "band gap", "method": {"name": "HSE06, without phonons or spin–orbit coupling", "program": "The DFT code (and the DFT code for the ground state's spin–orbit coupling)", "known_error": "In our one test on a magnet of a 4d or 5d metal HSE06's gap was about 2 eV wider than the measured one, and in 44 magnetic insulators of 3d metals it missed by 0.7 eV on average."}, "notes": ["Whether the gap is direct is judged in the zone of the magnetic cell, which is twice as large as the crystal's primitive cell and folds its bands.", "HSE06 with spin–orbit coupling isn't set up here for magnets.", "Spin–orbit coupling, which is left out, may change this gap.", "An atomic sphere holds only a third to three quarters of a 4d or 5d ion's spin.", "The remaining notes are on the crystal's structure and ground state.", "The ground state's two gaps alone don't show whether spin–orbit coupling has inverted the bands.", "The magnetic orders were compared without spin–orbit coupling, which is strong on Ir, and can change which is lowest.", "r²SCAN+rVV10 can choose the wrong magnetic order, or give one to a crystal that really has none."], "caution": "Some of these results are doubtful; see the notes after them.", "structure": {"cell": {"a": 9.508, "b": 6.606, "c": 4.564, "beta": 100.96}, "sites": [["Ir", "2a", 0, 0, 0], ["S", "4i", 0.1981, 0, 0.6572], ["O", "4i", 0.1717, 0, 0.3186], ["O", "4i", 0.3482, 0, 0.76], ["O", "8j", 0.1161, 0.175, 0.7658]], "relaxed_in": "r²SCAN+rVV10", "starting_structure": "a calculated one from the Alexandria database"}, "values": {"band_gap_eV": 1.53, "gap_type": "direct", "least_direct_gap_eV": 1.53, "band_gap_with_spin_orbit_eV": null, "sizes_of_the_largest_moments_within_atomic_spheres_μB": {"Ir": 0.51}}, "ground_state": {"method": "r²SCAN+rVV10", "program": "The DFT code, and the DFT code for spin–orbit coupling, in r²SCAN's locally collinear form", "energy_above_hull_meV_per_atom": 20, "band_gap_eV": 0.24, "band_gap_with_spin_orbit_eV": 0.49, "magnetic_order": "antiferromagnetic"}, "notes_on_the_results": {"notes": ["HSE06 can hold up moments and open a false gap in a compound of a 4d or 5d metal that is really a metal, as many ruthenates and molybdates are.", "The remaining notes are on the crystal's structure and ground state.", "Spin–orbit coupling takes the ground state's largest spin moment from 0.45 to 0.30 μB.", "The two runs' gaps are 0.49 eV with the coupling and 0.25 eV without it. The gap with the coupling is given as it stands, so its difference from the ground state's own gap includes the change of PAW data. The spins' common axis was held where it started, and another may be lower in energy.", "With spin–orbit coupling, Ir's spin density can point many ways within each atom, and r²SCAN has no unique form for that. The run with it takes the locally collinear form, which follows the spin's direction at each point. The gap and Ir's spin can depend strongly on that choice, and on the code. The projected form, which is the DFT code's default and takes only the spin along one axis, tends to give narrower gaps, and the multicollinear form wider ones. None is known to be the most accurate."]}, "run_times": {"this_property": ["HSE06 single point with band energies, 2 runs (22 atoms, 36 k-points, spin-polarised): 64 s (bands at 3 k-points) and 66 s (bands at 5 k-points) on 16 vCPUs (AMD EPYC)."]}}